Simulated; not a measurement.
{"formula": "BaMgCo2F8", "space_group": "P-1", "property": "magnetic ground state among collinear orders", "method": {"name": "r²SCAN+U (U = 2.3 eV on Co)", "program": "dft", "known_error": "On oxides and halides with a U in our tests, it told rightly whether a magnet has a net moment or is an antiferromagnet in 158 of 184, missed measured ordered moments by 0.3 μB on average, and gave an order to 10 of 11 that really have none. Its competing phases and elements may have used any of our builds. Put on one zero, their energies agreed within 0.13 meV per atom in nine of ten, but about one magnetic run in fifty ended in another state."}, "notes": ["The moments are spins alone, and a site's is that within a sphere whose radius is about 0.4 of its atom's shortest bond.", "A label such as F2 counts that element's sites, in the structure's order.", "In our tests on five chlorides and bromides, the gap in r²SCAN with a U was up to 1.5 eV too narrow. We have tested no fluoride, whose gap may be several eV too narrow."], "caution": "Some of these results are doubtful; see the notes after them.", "values": {"magnetic_order": "antiferromagnetic", "kind_of_order_is_decided_in_this_method": true, "net_moment_μB_per_formula_unit": 0.0, "site_moments_μB": {"Co": [2.58, -2.58], "F2": [0.03, -0.03], "F3": [0.06, -0.06], "F4": [0.04, -0.04]}, "list_of_orders": [{"order": "the ground state's order (spins opposed in none of the Co–Co pairs at 2.98 Å, all at 4.49 Å, all at 4.76 Å and none at 4.93 Å)", "energy_meV_per_magnetic_atom": -1.2}, {"order": "spins opposed in none of the Co–Co pairs at 2.98 Å, all at 4.49 Å, all at 4.76 Å and all at 4.93 Å", "energy_meV_per_magnetic_atom": -1.0}, {"order": "spins opposed in none of the Co–Co pairs at 2.98 Å, none at 4.49 Å, all at 4.76 Å and all at 4.93 Å", "energy_meV_per_magnetic_atom": -0.8}, {"order": "spins opposed in none of the Co–Co pairs at 2.98 Å, all at 4.49 Å, none at 4.76 Å and none at 4.93 Å", "energy_meV_per_magnetic_atom": -0.7}, {"order": "parallel spins", "energy_meV_per_magnetic_atom": 0}, {"order": "spins opposed in all of the Co–Co pairs at 2.98 Å, all at 4.49 Å, all at 4.76 Å and none at 4.93 Å", "energy_meV_per_magnetic_atom": 1.9}]}, "structure": {"cell": {"a": 4.489, "b": 4.93, "c": 7.709, "alpha": 94.31, "beta": 92.99, "gamma": 92.76}, "sites": [["Ba", "1a", 0, 0, 0], ["Mg", "1b", 0, 0, 0.5], ["Co", "2i", 0.4831, 0.5291, 0.6932], ["F", "2i", 0.1448, 0.2294, 0.3194], ["F", "2i", 0.1842, 0.2306, 0.7111], ["F", "2i", 0.3318, 0.7314, 0.4873], ["F", "2i", 0.4512, 0.727, 0.9184]], "relaxed_in": "r²SCAN+U (U = 2.3 eV on Co)", "starting_structure": "a calculated one from the Alexandria database"}, "ground_state": {"method": "r²SCAN+U", "program": "dft", "energy_above_hull_meV_per_atom": 106}, "notes_on_the_results": {"notes": ["By their coarse meshes of k-points, the list's energies can be several meV off.", "Spins are parallel out to 2.98 Å, and opposed in all of the Co–Co pairs at 4.49 Å and in all at 4.76 Å. The spins form (1 0 −1) layers 1.7 to 2.3 Å apart, two up and two down.", "This is the lowest state found from 17 collinear starts. The list's distances and energies, per Co, are from rougher runs with fewer k-points, on the structure relaxed from parallel spins. With the full k-points, and relaxed only where that promised a gain, this state lies 1.2 meV per Co below parallel spins. Relaxing this order promised next to no gain, so its structure is the one to which the parallel start relaxed. The list leaves out further states, from −0.6 up.", "The electrons with a U may settle in several states, and this is the lowest that a search found in this cell."]}}